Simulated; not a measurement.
{"formula": "Co", "space_group": "P6_3/mmc", "property": "the elastic constants, and the bulk, shear and Young's moduli, in a hybrid", "method": {"name": "small strains in a hybrid, starting from the crystal as relaxed in r²SCANh", "program": "dft", "run_in": "r²SCANh", "in_general": "The crystal is strained slightly along each independent direction, in the hybrid that relaxed it and its own magnetic order. Each cell's atoms are relaxed on a coarse k-mesh, and r²SCAN's change of stress on a fine one corrects for that, except in a magnetic or correlated insulator, or where a strain nearly closes r²SCAN's gap. The moduli are Hill's means at 0 K. The DFT code relaxes the crystal and each strained cell's atoms, and gives the stresses. Our own scripts combine them and fit the constants.", "caveats": ["Those differ slightly, which adds to the error of any difference between the runs, and can by itself fail a check."]}, "caution": "Some of these results are doubtful; see the notes after them.", "structure": {"cell": {"a": 2.463, "c": 4.045}, "sites": [["Co", "2c", "1/3", "2/3", 0.25]], "relaxed_in": "r²SCANh", "starting_structure": "a measured one from the Crystallography Open Database"}, "values": {"bulk_modulus_in_GPa": null, "shear_modulus_in_GPa": null, "Young's_modulus_in_GPa": null}, "notes_on_the_results": {"notes": ["There are no reliable elastic constants in r²SCANh. A strained cell lies 59.1 meV per atom lower than it would if its stress were linear in the strain, so the stresses give no reliable elastic constants. That can happen where a strain lets an open shell's orbitals or spins settle into another state, or where the crystal is near an instability.", "A linear fit to the stresses all the same gives, in GPa, C₁₁ = 415, C₁₂ = 158, C₁₃ = 129, C₃₃ = 325, C₄₄ = 32.7 (atoms relaxed under strains of about 2%, x along a and y in the plane of a and b). Hill's mean of those gives a bulk modulus of 219 GPa and a shear modulus of 73.3 GPa. These numbers may be far off, and don't count as results."]}, "run_times": {"this_calculation": ["r²SCAN relaxation in a fixed cell for the elastic constants, 5 runs (2 atoms, 21,780 k-points, spin-polarised): from 18 s (1 step) to 13 min (12 steps) on 16 vCPUs, summing to 23 min.", "r²SCANh relaxation in a fixed cell for the elastic constants, 5 runs (2 atoms, 2,560 k-points, spin-polarised): from 3.0 min (1 step) to 60 min (7 steps) on 16 vCPUs, summing to 1.9 h.", "r²SCAN single point for the elastic constants, 9 runs (2 atoms, spin-polarised): from 6 s to 25 s (both of those: 2,560 k-points) on 4 vCPUs, summing to 1.9 min.", "r²SCAN single point for the elastic constants, 3 runs (2 atoms, 21,780 k-points, spin-polarised): 29 to 59 s each on 4 vCPUs, summing to 2.4 min.", "r²SCAN single point for the elastic constants, 2 runs (2 atoms, 21,780 k-points, spin-polarised): 38 to 49 s each on 16 vCPUs (AMD EPYC).", "r²SCANh single point for the elastic constants, 4 runs (2 atoms, 3,564 k-points, spin-polarised): 2.1 to 25 min each on 16 vCPUs, summing to 37 min.", "Together these used 48 vCPU-hours."]}}